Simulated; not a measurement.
{"material": "amorphous Ta₂O₅", "defect": "Pt in place of Ta", "method": "These results are calculated by density functional theory, in the hybrid HSE06 unless a key names another functional. The film is modelled by 6 periodic cells, with no surface, which were chosen from 8 for a low energy and a wide gap. First the learned potential PET-MAD-S 1.6 quenched them from the melt at about 70 K/ps, with springs to keep hot anions from pairing. r²SCAN then aged each by keeping whichever of over 100 local disturbances lowered it, and r²SCAN+rVV10 relaxed it to zero stress. Plain r²SCAN then relaxed its atoms once more. Each site is a random Ta atom of a cell. The film only relaxes about the defect, and isn't melted or annealed with it, so an impurity that was there during growth may be bonded otherwise. Our plane-wave PAW DFT code relaxed each charge at fixed volume and spin, first in r²SCAN (500 eV) from distorted starts and from the neighbouring charges' structures, and then in HSE06 (450 eV) from the best of those, at Γ. Spin–orbit coupling and zero-point motion are left out. Charged cells have Kumagai and Oba's correction, and vertical levels that of Gake et al., both in our own code, with the film's dielectric constants from perturbation theory in r²SCAN, at Γ in one to three of its cells.", "known_error": "In our tests, mostly on vacancies, H and main-group guests in oxides and nitrides, a site's thermodynamic level in HSE06 moved by 0.05 eV in VASP at the same structures (root mean square), by 0.2 in a cell four times as large, and by 0.2 with 60% more starts, which moved a mean of six sites by 0.1. Most hardly moved, and a few by 1 eV or more. Those starts moved HSE06's vertical levels by 0.4 eV, and formation energies in both HSE06 and r²SCAN by 0.2, apart from two sites in Si₃N₄. Where we compared them, HSE06's gaps of such cells lay from about 1.5 eV under measured ones (SiO₂ and AlN) to about 1 over (Nb₂O₅), so whether a level near an edge is in a real film's gap isn't settled.", "check_against_measurements": "In HSE06, eleven vertical levels in amorphous oxides were 0.9 eV from measured absorption, photoemission and detrapping energies (root mean square), which misses our bar of 0.6, though an absorption also has the attraction that these leave out. The error in a change was 1.2 eV, against 2.1 for predicting none. HSE06's thermodynamic levels in two silicate glasses failed against redox potentials in melts: under 80% of pairs were in order, and changes were worse than predicting none. A melt compensates each charge and these cells don't, and the errors follow the defect's charge, by about 1 eV for each unit.", "definitions": "A level is the Fermi level at which two relaxed charges are equal in energy, whatever barrier lies between them. A vertical level keeps the atoms of its first charge, and has no attraction between electron and hole. Each method's edges are its own highest filled and lowest empty levels of the same cell with nothing added. They can be tail states, and they and the film's own traps can lie on the miscoordinated atoms that a fast quench leaves. U is the level at which a charge gains an electron less that at which it loses one. It is given only at sites where every carrier is on or beside the defect, and the spin on the Pt changes in both steps with no bond between anions made or broken, so its mean needn't be the difference of the mean levels. A carrier counts as spread if under about half of it lies in a sphere of 15 atoms' volume. So small a cell can't hold a shallow, hydrogen-like state. A state with no unpaired electron is spin-restricted. Each method has its own state of each charge, which is the lowest that it found, except that one with a spread carrier has to be 0.7 eV lower to count, and one with a carrier trapped elsewhere 0.5 eV. Charges that weren't tried can be lower, as the film itself can trap further carriers. A bond is any contact within 0.45 Å of the covalent radii's sum that no third atom bridges at over 80°. Formation energies have the Fermi level at the method's own valence edge, and exchange atoms with fcc Pt and bcc Ta. They leave out what the glass itself gained, where undoing the defect shows a gain. If the Pt held all the change, its formal valence would be the charge plus 5. An atom's spin or share is that in its Voronoi cell.", "charges_tried": ["0", "−1", "−2", "−3", "−4"], "charges_left_out_as_too_large_for_the_cell": ["−5"], "site": "4 of 6", "place_angstrom": [1.19, 7.81, 2.8], "bonds_of_the_Ta_that_was_there_in_r2scan": "O at 1.90, O at 1.92, O at 1.97, O at 2.01, O at 2.05, O at 2.08 Å", "the_host_cells_atoms_by_number_of_bonds_in_r2scan": {"O": {"2": 60, "3": 15}, "Ta": {"4": 1, "5": 14, "6": 14, "7": 1}}, "structure_before_relaxing_made_from_the_r2scan_host": {"lattice_angstrom": [[11.385, -0.149, 0.019], [-0.15, 11.592, -0.033], [0.018, -0.032, 11.585]], "positions_angstrom": {"O1": [10.08, 2.67, 7.03], "O2": [6.6, 0.81, 3.03], "O3": [1.36, 6.99, 7.25], "O4": [3.78, 0.42, 7.86], "O5": [0.48, 7.33, 9.8], "O6": [8.26, 4.22, 11.68], "O7": [0.49, 2.14, 9.58], "O8": [6.89, 9.37, 9.47], "O9": [7.6, 3.61, 7.08], "O10": [2.51, 10.36, 0.51], "O11": [4.69, 9.65, 7.81], "O12": [7.02, 8.35, 1.96], "O13": [11.04, 9.82, 5.12], "O14": [7.84, -1.3, 3.63], "O15": [6.18, 9.3, 5.57], "O16": [6.3, 3.47, 1.63], "O17": [4.39, 12.11, 4.33], "O18": [3.3, 6.65, 11.03], "O19": [7.62, 5.57, 5.23], "O20": [2.9, 8.93, 9.8], "O21": [3.16, 3.26, 3.51], "O22": [10.96, 4.2, 2.57], "O23": [5.86, 11.61, 6.14], "O24": [5.0, 9.76, 3.15], "O25": [5.49, 5.91, 6.39], "O26": [0.71, 3.21, 4.6], "O27": [2.99, 5.38, 8.45], "O28": [10.39, 6.23, 0.28], "O29": [1.05, 8.03, 0.74], "O30": [7.23, 1.32, 10.94], "O31": [9.91, 0.61, 10.91], "O32": [1.83, 5.92, 3.08], "O33": [3.13, 7.97, 2.15], "O34": [2.7, 1.44, 5.53], "O35": [10.83, 11.57, 8.2], "O36": [8.93, 3.02, 9.53], "O37": [5.44, 6.15, 1.56], "O38": [9.92, 4.56, 5.12], "O39": [10.57, 9.06, 7.38], "O40": [4.81, 8.71, 12.05], "O41": [4.74, -0.13, -0.85], "O42": [8.76, 2.34, 4.22], "O43": [1.4, 4.73, 10.34], "O44": [5.26, 4.44, 10.68], "O45": [5.44, 7.28, 4.06], "O46": [7.19, 8.03, 7.38], "O47": [10.53, 6.99, 5.65], "O48": [8.61, 5.39, 2.57], "O49": [8.7, 2.24, 1.59], "O50": [7.46, 10.57, 0.38], "O51": [10.63, 3.26, 0.09], "O52": [1.69, 3.47, 1.33], "O53": [5.51, 6.9, 9.08], "O54": [4.97, 2.94, 6.67], "O55": [10.93, 4.89, 8.23], "O56": [8.29, 5.77, 8.56], "O57": [1.56, 8.15, 4.63], "O58": [6.59, 11.63, 8.61], "O59": [1.82, 9.71, 7.11], "O60": [1.99, 11.42, 9.68], "O61": [3.05, 2.33, 10.8], "O62": [9.18, 7.98, 10.01], "O63": [1.12, 0.97, 0.16], "O64": [9.67, 8.7, 1.1], "O65": [7.14, 6.5, 11.04], "O66": [0.72, 9.73, 2.76], "O67": [3.63, 1.03, 1.75], "O68": [6.24, 3.42, 4.28], "O69": [1.26, 0.86, 3.19], "O70": [10.63, 0.6, 5.22], "O71": [8.32, 10.63, 6.8], "O72": [10.82, 6.96, 3.08], "O73": [11.19, 9.85, 10.6], "O74": [8.25, 7.74, 4.51], "O75": [9.77, 11.05, 2.4], "Ta76": [10.14, 10.75, 6.67], "Ta77": [4.39, 1.2, 6.33], "Ta78": [9.17, 4.08, 8.09], "Ta79": [6.02, 10.81, 4.24], "Ta80": [3.07, 0.58, 0.01], "Ta81": [1.41, 4.15, 3.03], "Ta82": [7.3, 2.46, 2.95], "Ta83": [11.18, 10.98, 3.55], "Ta84": [1.27, 3.03, 11.06], "Ta85": [6.26, 4.25, 5.96], "Ta86": [4.24, 5.78, 9.75], "Ta87": [8.92, 2.14, 11.29], "Ta88": [6.42, 4.98, 0.48], "Ta89": [9.8, 4.78, 1.17], "Ta90": [3.02, 1.44, 3.56], "Ta91": [6.43, 11.18, 10.41], "Ta92": [1.08, 5.91, 8.8], "Ta93": [5.16, 7.96, 2.25], "Ta94": [10.33, 2.7, 5.2], "Ta95": [8.29, 9.75, 1.81], "Ta96": [0.49, 8.29, 6.22], "Ta97": [10.72, 8.1, 11.14], "Ta98": [2.96, 10.22, 8.42], "Ta99": [6.54, 9.98, 7.49], "Ta100": [7.51, 7.32, 9.38], "Ta101": [2.94, 8.55, 11.71], "Ta102": [0.22, 0.26, 10.04], "Ta103": [6.63, 7.31, 5.51], "Ta104": [9.4, 6.22, 4.26], "Pt105": [1.19, 7.81, 2.8]}}, "gap_in_hse06_ev": 5.05, "gap_in_r2scan_ev": 3.94, "levels": [{"charges": "0/−1", "above_valence_edge_in_hse06_ev": 1.63, "below_conduction_edge_in_hse06_ev": 3.42, "above_valence_edge_in_r2scan_ev": 1.04, "notes_on_hse06": ["Here the spin changes on the atoms beside the Pt, and hardly on the Pt itself."]}, {"charges": "−1/−2", "above_valence_edge_in_hse06_ev": 2.73, "below_conduction_edge_in_hse06_ev": 2.32, "above_valence_edge_in_r2scan_ev": 1.98}, {"charges": "−2/−3", "above_valence_edge_in_hse06_ev": 2.82, "below_conduction_edge_in_hse06_ev": 2.23, "above_valence_edge_in_r2scan_ev": 2.07}, {"charges": "−3/−4", "above_valence_edge_in_hse06_ev": 3.92, "below_conduction_edge_in_hse06_ev": 1.14, "above_valence_edge_in_r2scan_ev": 3.11}], "vertical_levels": [{"from_charge": "0", "to_charge": "−1", "above_valence_edge_in_hse06_ev": 3.34, "below_conduction_edge_in_hse06_ev": 1.71}, {"from_charge": "−1", "to_charge": "0", "above_valence_edge_in_hse06_ev": 0.51, "below_conduction_edge_in_hse06_ev": 4.54}, {"from_charge": "−1", "to_charge": "−2", "above_valence_edge_in_hse06_ev": 5.07, "below_conduction_edge_in_hse06_ev": -0.02, "notes_on_hse06": ["Here it lies within the conduction band."]}, {"from_charge": "−2", "to_charge": "−1", "above_valence_edge_in_hse06_ev": 0.9, "below_conduction_edge_in_hse06_ev": 4.15}, {"from_charge": "−2", "to_charge": "−3", "above_valence_edge_in_hse06_ev": 4.4, "below_conduction_edge_in_hse06_ev": 0.65}, {"from_charge": "−3", "to_charge": "−2", "above_valence_edge_in_hse06_ev": 1.64, "below_conduction_edge_in_hse06_ev": 3.42}, {"from_charge": "−4", "to_charge": "−3", "above_valence_edge_in_hse06_ev": 2.26, "below_conduction_edge_in_hse06_ev": 2.8}], "u_by_charge_in_hse06_ev": {"−2": 0.09, "−3": 1.1}, "states_in_hse06": [{"charge": "0", "unpaired_electrons": 1, "carriers": "on or beside the defect", "lowest_of_the_charges_tried_at_fermi_levels": "below 1.63 eV", "formation_energy_in_r2scan_ev": 10.53, "bonds_of_the_added_Pt": "O at 1.93, O at 1.95, O at 1.95, O at 1.96, O at 1.98, O at 2.05 Å", "atoms_with_most_spin": [{"atom": "O72", "spin": 0.7, "from_the_added_atom_angstrom": 1.9, "bonds": "Pt at 1.95, Ta at 2.12 Å"}, {"atom": "O47", "spin": 0.16, "from_the_added_atom_angstrom": 3.4, "bonds": "Ta at 1.90, Ta at 1.93 Å"}, {"atom": "Pt105", "spin": 0.13}], "other_minima": [{"uncorrected_energy_over_this_in_hse06_ev": 0.43, "unpaired_electrons": 1}], "unpaired_electrons_tried_in_either_method": [1, 3, 5], "starts": {"HSE06": 3, "r²SCAN": 14}, "largest_force_ev_per_angstrom": 0.01, "relaxed_positions_of_atoms_that_moved_over_0.15_angstrom": {"O32": [1.8, 5.96, 2.9], "O47": [10.64, 6.99, 5.46], "O57": [1.66, 8.0, 4.62], "O72": [10.8, 7.2, 3.19]}}, {"charge": "−1", "unpaired_electrons": 0, "carriers": "on or beside the defect", "lowest_of_the_charges_tried_at_fermi_levels": "above 1.63 eV and below 2.73 eV", "formation_energy_in_r2scan_ev": 11.57, "correction_included_in_hse06_ev": 0.06, "bonds_of_the_added_Pt": "O at 1.94, O at 1.94, O at 1.95, O at 1.99, O at 2.02, O at 2.05 Å", "other_minima": [{"uncorrected_energy_over_this_in_hse06_ev": 1.1, "unpaired_electrons": 2}], "unpaired_electrons_tried_in_either_method": [0, 2, 4], "starts": {"HSE06": 2, "r²SCAN": 17}, "largest_force_ev_per_angstrom": 0.044, "relaxed_positions_of_atoms_that_moved_over_0.15_angstrom": {"O6": [8.21, 4.08, 11.38], "O9": [7.73, 3.67, 6.95], "O21": [3.05, 3.34, 3.42], "O22": [10.8, 4.31, 2.48], "O26": [0.62, 3.14, 4.42], "O32": [1.75, 5.92, 2.84], "O34": [2.77, 1.63, 5.53], "O36": [8.95, 2.84, 9.36], "O44": [5.35, 4.55, 10.82], "O47": [10.51, 6.97, 5.98], "O48": [8.15, 5.26, 2.02], "O52": [1.53, 3.34, 1.31], "O57": [1.49, 7.89, 4.67], "O72": [10.71, 7.06, 3.24], "O74": [8.29, 7.85, 4.63], "Ta81": [1.29, 4.19, 2.92], "Ta88": [6.58, 5.06, 0.68], "Ta89": [9.7, 4.72, 1.01], "Ta96": [0.67, 8.32, 6.26], "Ta104": [9.57, 6.4, 4.54]}}, {"charge": "−2", "unpaired_electrons": 1, "carriers": "on or beside the defect", "lowest_of_the_charges_tried_at_fermi_levels": "above 2.73 eV and below 2.82 eV", "formation_energy_in_r2scan_ev": 13.55, "correction_included_in_hse06_ev": 0.12, "bonds_of_the_added_Pt": "O at 1.95, O at 1.95, O at 2.00, O at 2.06, O at 2.14 Å", "atoms_with_most_spin": [{"atom": "Pt105", "spin": 0.7}, {"atom": "O33", "spin": 0.18, "from_the_added_atom_angstrom": 2.1, "bonds": "Ta at 1.96, Ta at 2.04, Pt at 2.14 Å"}], "other_minima": [{"uncorrected_energy_over_this_in_hse06_ev": 0.11, "unpaired_electrons": 1}], "unpaired_electrons_tried_in_either_method": [1, 3], "starts": {"HSE06": 2, "r²SCAN": 17}, "largest_force_ev_per_angstrom": 0.041, "relaxed_positions_of_atoms_that_moved_over_0.15_angstrom": {"O1": [9.89, 2.44, 7.01], "O2": [6.69, 0.92, 3.17], "O6": [8.27, 4.17, 11.49], "O9": [7.43, 3.7, 7.07], "O13": [11.2, 9.93, 5.14], "O16": [5.99, 3.19, 1.41], "O19": [7.43, 5.58, 5.14], "O21": [3.0, 3.37, 3.59], "O22": [10.78, 3.87, 2.58], "O26": [0.55, 3.45, 4.74], "O28": [10.25, 6.17, 0.37], "O32": [1.48, 6.0, 2.96], "O33": [3.3, 7.87, 2.04], "O36": [8.96, 3.05, 9.36], "O38": [9.68, 4.57, 5.76], "O42": [8.73, 2.62, 4.12], "O47": [10.74, 7.02, 5.48], "O48": [7.85, 4.7, 2.21], "O49": [8.57, 2.18, 1.45], "O66": [0.88, 9.89, 2.77], "O68": [6.11, 3.47, 4.21], "O69": [1.19, 1.07, 3.22], "O72": [9.76, 6.11, 2.94], "O74": [8.25, 7.79, 4.84], "Ta78": [9.17, 4.1, 7.88], "Ta81": [1.24, 4.23, 3.04], "Ta82": [7.23, 2.64, 2.79], "Ta85": [6.11, 4.25, 5.91], "Ta87": [8.93, 2.22, 11.15], "Ta88": [6.49, 4.86, 0.59], "Ta89": [9.63, 4.75, 1.35], "Ta96": [0.69, 8.35, 6.18], "Ta104": [9.3, 6.19, 4.69], "Pt105": [1.3, 7.98, 2.77]}}, {"charge": "−3", "unpaired_electrons": 0, "carriers": "on or beside the defect", "lowest_of_the_charges_tried_at_fermi_levels": "above 2.82 eV and below 3.92 eV", "formation_energy_in_r2scan_ev": 15.63, "correction_included_in_hse06_ev": 0.39, "bonds_of_the_added_Pt": "O at 1.95, O at 2.02, O at 2.04, O at 2.12 Å", "unpaired_electrons_tried_in_either_method": [0, 2], "starts": {"HSE06": 1, "r²SCAN": 17}, "largest_force_ev_per_angstrom": 0.026, "relaxed_positions_of_atoms_that_moved_over_0.15_angstrom": {"O1": [9.95, 2.54, 6.99], "O2": [6.71, 1.0, 3.26], "O3": [1.3, 6.99, 7.09], "O6": [8.26, 4.15, 11.46], "O9": [7.51, 3.67, 6.94], "O12": [7.16, 8.36, 2.09], "O13": [11.27, 10.04, 5.04], "O14": [7.97, -1.16, 3.61], "O15": [6.34, 9.37, 5.58], "O16": [6.01, 3.2, 1.37], "O18": [3.3, 6.67, 11.21], "O19": [7.58, 5.66, 5.06], "O20": [3.03, 8.93, 9.99], "O21": [2.94, 3.06, 3.52], "O22": [10.71, 3.79, 2.57], "O24": [5.17, 9.83, 3.15], "O26": [0.55, 3.65, 4.87], "O27": [3.03, 5.57, 8.48], "O29": [1.03, 8.1, 0.58], "O32": [1.52, 5.68, 2.85], "O33": [3.24, 7.85, 2.35], "O34": [2.58, 1.28, 5.52], "O35": [10.93, 11.39, 8.17], "O36": [8.89, 3.01, 9.33], "O38": [9.8, 4.74, 5.78], "O39": [10.6, 8.93, 7.05], "O40": [4.85, 8.7, 12.21], "O42": [8.72, 2.75, 4.15], "O43": [1.41, 4.68, 10.17], "O45": [5.53, 7.38, 4.17], "O47": [11.36, 7.08, 4.82], "O48": [7.86, 4.7, 2.16], "O49": [8.59, 2.18, 1.45], "O52": [1.59, 3.46, 1.19], "O53": [5.51, 7.0, 9.23], "O54": [4.89, 2.95, 6.49], "O57": [2.29, 8.93, 4.91], "O59": [1.82, 9.66, 7.41], "O66": [1.7, 11.08, 3.27], "O68": [6.11, 3.63, 4.12], "O69": [0.79, 1.68, 3.23], "O70": [10.53, 0.72, 5.21], "O72": [9.67, 6.11, 2.89], "O74": [8.56, 7.86, 5.04], "O75": [10.07, 10.87, 2.37], "Ta78": [9.17, 4.13, 7.92], "Ta81": [1.25, 3.91, 2.99], "Ta82": [7.24, 2.7, 2.79], "Ta83": [11.3, 11.39, 3.61], "Ta86": [4.24, 5.88, 9.87], "Ta87": [8.91, 2.22, 11.15], "Ta88": [6.5, 4.9, 0.6], "Ta89": [9.65, 4.71, 1.31], "Ta90": [2.83, 1.18, 3.51], "Ta96": [0.89, 8.51, 6.03], "Ta97": [10.77, 7.96, 11.25], "Ta98": [3.06, 10.2, 8.61], "Ta101": [2.91, 8.52, 11.96], "Ta104": [9.54, 6.29, 4.66], "Pt105": [1.76, 7.42, 3.68]}}, {"charge": "−4", "unpaired_electrons": 1, "carriers": "on or beside the defect", "lowest_of_the_charges_tried_at_fermi_levels": "above 3.92 eV", "formation_energy_in_r2scan_ev": 18.74, "correction_included_in_hse06_ev": 0.74, "bonds_of_the_added_Pt": "O at 1.95, O at 1.98, O at 2.27 Å", "atoms_with_most_spin": [{"atom": "Pt105", "spin": 0.71}], "other_minima": [{"uncorrected_energy_over_this_in_hse06_ev": 0.19, "unpaired_electrons": 1}], "unpaired_electrons_tried_in_either_method": [1, 3], "starts": {"HSE06": 2, "r²SCAN": 15}, "largest_force_ev_per_angstrom": 0.02, "relaxed_positions_of_atoms_that_moved_over_0.15_angstrom": {"O1": [9.82, 2.46, 7.03], "O2": [6.68, 0.98, 3.23], "O5": [0.38, 7.23, 9.68], "O6": [8.3, 4.18, 11.51], "O9": [7.39, 3.68, 7.05], "O12": [7.23, 8.36, 2.03], "O13": [11.27, 9.98, 5.07], "O14": [7.98, -1.16, 3.6], "O16": [6.01, 3.21, 1.37], "O19": [7.46, 5.61, 5.15], "O20": [3.03, 8.92, 9.94], "O21": [2.96, 2.95, 3.58], "O22": [10.76, 3.81, 2.61], "O24": [5.22, 9.84, 3.05], "O26": [0.51, 3.52, 4.94], "O29": [1.06, 8.1, 0.5], "O32": [1.73, 5.55, 3.16], "O33": [3.33, 7.94, 2.19], "O34": [2.56, 1.14, 5.52], "O35": [10.89, 11.43, 8.19], "O36": [8.89, 3.05, 9.37], "O38": [9.67, 4.64, 5.8], "O39": [10.62, 8.93, 7.16], "O42": [8.7, 2.68, 4.13], "O47": [10.91, 7.1, 5.23], "O48": [7.86, 4.69, 2.21], "O49": [8.57, 2.15, 1.46], "O54": [4.78, 2.91, 6.49], "O57": [2.43, 8.88, 5.09], "O59": [1.76, 9.69, 7.41], "O66": [1.69, 10.98, 3.29], "O68": [6.09, 3.57, 4.16], "O69": [0.82, 1.6, 3.23], "O72": [9.73, 6.12, 2.91], "O74": [8.31, 7.82, 4.89], "O75": [10.09, 10.86, 2.38], "Ta77": [4.29, 1.11, 6.27], "Ta78": [9.12, 4.12, 7.9], "Ta81": [1.29, 3.82, 3.09], "Ta82": [7.22, 2.69, 2.79], "Ta83": [11.3, 11.34, 3.65], "Ta85": [6.09, 4.26, 5.89], "Ta87": [8.93, 2.23, 11.17], "Ta88": [6.52, 4.9, 0.59], "Ta89": [9.68, 4.75, 1.38], "Ta90": [2.84, 1.06, 3.51], "Ta93": [5.3, 8.0, 2.17], "Ta96": [0.9, 8.43, 6.01], "Ta97": [10.78, 7.96, 11.21], "Ta98": [3.03, 10.19, 8.58], "Ta101": [2.94, 8.51, 11.92], "Ta104": [9.38, 6.25, 4.68], "Pt105": [2.1, 7.28, 3.97]}}]}